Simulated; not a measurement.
{"formula": "Zn(NH3)CO3", "space_group": "Pna2_1", "property": "relaxed structure and formation energy", "method": {"name": "r²SCAN+rVV10", "program": "dft", "known_error": "On molecular and organic crystals with hydrogen in our tests, none with a Hubbard U, it put 14 formation energies 0.1 eV per atom below their measured enthalpies, and made volumes 5% too small, on average. Its competing phases and elements may have used any of our builds. Put on one zero, their energies agreed within 0.13 meV per atom in nine of ten, but about one magnetic run in fifty ended in another state."}, "notes": ["The hull is built from a list of measured and predicted phases of these elements, in the same method. Most of those were relaxed by a learned potential and then loosely by DFT, which in a few left the potential's cell as it was.", "The formation energy leaves out zero-point energy, which matters with so much hydrogen, and in our tests those of compounds rich in N–H bonds lay 0.06 to 0.19 eV per atom below their measured enthalpies.", "A label such as O1 counts that element's sites, in the structure's order.", "The formation energy is relative to hcp Zn, graphite, O₂ molecules, N₂ molecules and H₂ molecules.", "Our list of phases has no other structure of this formula, so none was compared.", "The gap in r²SCAN+rVV10 is typically 20 to 30% too narrow, by our tests."], "caution": "Some of these results are doubtful; see the notes after them.", "values": {"formation_energy_eV_per_atom": -1.079, "energy_above_hull_meV_per_atom": 3, "cohesive_energy_eV_per_atom": 4.38, "band_gap_eV": 4.32, "gap_is_direct": true, "least_direct_gap_eV": 4.32, "density_g_per_cm3": 2.59, "volume_Å3_per_atom": 10.13, "magnetic_order": "none", "dimensions_of_bonding": 3, "is_polar": true, "nearest_neighbours_Å": {"N–H": 1.02, "C–O": 1.27, "Zn–O": 1.95}, "neighbours": {"Zn": "3 O (2 at 1.95 and 1 at 1.98 Å) and 1 N at 1.99 Å [ZnO₃N, with angles of 87 to 120°]", "C": "3 O (1 at 1.27 and 2 at 1.29 Å)", "O1, O2 and O3": "1 C at 1.27 to 1.29 Å and 1 Zn at 1.95 to 1.98 Å (C–O–Zn 115 to 122°)", "N": "3 H at 1.02 Å and 1 Zn at 1.99 Å", "H1, H2 and H3": "1 N at 1.02 Å, facing 1 O at 2.02 to 2.18 Å (N–H···O 128 to 166°)"}, "lowest_mixture_of_other_formulas": [{"formula": "NH4CH2O2N", "space_group": "Ibam", "share_of_atoms": 0.611, "formation_energy_eV_per_atom": -0.731, "structure_is_from": "the Materials Project"}, {"formula": "ZnCO3", "space_group": "R-3c", "share_of_atoms": 0.278, "formation_energy_eV_per_atom": -1.623, "structure_is_from": "the Materials Project"}, {"formula": "ZnO", "space_group": "P6_3mc", "share_of_atoms": 0.111, "formation_energy_eV_per_atom": -1.665, "structure_is_from": "the Materials Project"}], "energy_above_that_mixture_meV_per_atom": 3}, "structure": {"cell": {"a": 9.197, "b": 7.543, "c": 5.256}, "sites": [["Zn", "4a", 0.1425, 0.1826, 0], ["C", "4a", 0.122, 0.8617, 0.2579], ["O", "4a", -0.0148, 0.8935, 0.2242], ["O", "4a", 0.1606, 0.7189, 0.3733], ["O", "4a", 0.2181, 0.9688, 0.1746], ["N", "4a", 0.0606, 0.3456, 0.2606], ["H", "4a", 0.0447, 0.6303, 0.7114], ["H", "4a", 0.0611, 0.2818, 0.4321], ["H", "4a", 0.1099, 0.4656, 0.2863]], "relaxed_in": "r²SCAN+rVV10", "before_relaxation": {"source": "a calculated one from the Materials Project", "space_group": "Pna2_1", "cell": {"a": 9.445, "b": 8.311, "c": 5.239}, "sites": [["Zn", "4a", 0.1189, 0.1831, 0], ["C", "4a", 0.1504, 0.8748, 0.2314], ["O", "4a", 0.0123, 0.8928, 0.2359], ["O", "4a", 0.2063, 0.7445, 0.3152], ["O", "4a", 0.2259, 0.9884, 0.1289], ["N", "4a", 0.067, 0.3337, 0.2888], ["H", "4a", 0.0079, 0.5818, 0.7389], ["H", "4a", 0.0258, 0.2651, 0.4346], ["H", "4a", 0.15, 0.3966, 0.3704]]}}, "notes_on_the_results": {"notes": ["DFT reaches this structure both by itself and after a learned potential has taken the relaxation's first steps. No distortion of lower symmetry was looked for, except any that an order of spins or orbitals brings, so the crystal may be unstable against one.", "The crystal's relaxation moved far from the starting structure.", "Through its 3 O and 1 N, Zn shares corners with 3 C. Through its 3 O, C shares corners with 3 Zn.", "The relaxed crystal is itself among the listed phases, one from the Materials Project, and the Materials Project or the COD lists a sample in its space group.", "No moments survive from a start with parallel spins.", "The band gap is direct, at Γ."]}, "run_times": {"relaxation_and_ground_state": ["The learned potential PET-MAD, first guess at the structure, which DFT may not use (36 atoms): 14 s on 4 vCPUs (Intel Xeon).", "r²SCAN+rVV10 single point, 3 runs (36 atoms): from 12 s (24 k-points, spin-polarised) to 15 s (120 k-points) on 16 vCPUs (AMD EPYC), summing to 41 s.", "r²SCAN+rVV10 relaxation, 3 runs (36 atoms): from 9 s (24 k-points, 2 steps) to 22 s (24 k-points, 10 steps) on 16 vCPUs (AMD EPYC), summing to 51 s.", "r²SCAN+rVV10 single point with band energies, 2 runs (36 atoms, 45 k-points): 8 s (bands at 4 k-points) and 19 s (bands at 54 k-points) on 16 vCPUs (AMD EPYC).", "Together these used 33 vCPU-minutes."]}}